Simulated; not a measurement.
{"formula": "HfZrCo2Zn", "space_group": "Imm2", "property": "relaxed structure and formation energy", "method": {"name": "r²SCAN", "program": "dft", "known_error": "On magnetic metals in our tests, it missed measured formation enthalpies by 0.08 eV per atom and volumes by 2% on average. Its competing phases and elements may have used any of our builds. Put on one zero, their energies agreed within 0.13 meV per atom in nine of ten, but about one magnetic run in fifty ended in another state."}, "notes": ["A learned potential took the relaxation's first steps, and DFT finished it. No distortion of lower symmetry was looked for, except any that an order of spins or orbitals brings, so the crystal may be unstable against one.", "The values with spin–orbit coupling rest on a further run, with no atom moved and the spins started along c. All the others leave it out.", "The hull is built from a list of measured and predicted phases of these elements, in the same method. Most of those were relaxed by a learned potential and then loosely by DFT, which in a few left the potential's cell as it was.", "In our tests the cohesive energies of 22 transition metals missed by 0.4 eV per atom on average, and a compound carries its elements' errors in proportion.", "The states at the Fermi level are averaged over about 0.1 eV.", "Our list of phases has no other structure of this formula, so none was compared.", "r²SCAN puts the magnetic metals Cr, Fe and Co too low in energy beside many of their compounds, so one that has been made can seem unstable, most of all where that element is among its competing phases. In our tests, the formation energies of CoSb, Co₂P, Zr₂Co, HfCo₂, FeGe, FeSi and Cr₃Si lay about 0.1 to 0.2 eV per atom above measured ones, but those of Pt's alloys with Cr or Fe (CrPt₃, FePt, FePt₃ and Fe₃Pt) lay about as far below.", "r²SCAN can give a metal moments that are too large, or that the real one lacks, and can choose the wrong order."], "structure": {"cell": {"a": 4.106, "b": 5.122, "c": 7.432}, "sites": [["Hf", "2a", 0, 0, 0], ["Zr", "2a", 0, 0, 0.417], ["Co", "4d", 0, 0.2823, 0.7066], ["Zn", "2b", 0, 0.5, 0.2084]], "relaxed_in": "r²SCAN", "before_relaxation": {"source": "a calculated one from the Open Quantum Materials Database", "space_group": "Imm2", "cell": {"a": 4.044, "b": 5.21, "c": 7.416}, "sites": [["Hf", "2a", 0, 0, 0], ["Zr", "2a", 0, 0, 0.4132], ["Co", "4d", 0, 0.2768, 0.7055], ["Zn", "2b", 0, 0.5, 0.207]]}}, "values": {"formation_energy_eV_per_atom": -0.28, "energy_above_hull_meV_per_atom": 72, "cohesive_energy_eV_per_atom": 4.88, "band_gap_eV": 0.0, "states_at_fermi_level_per_eV_per_atom": 0.53, "unenhanced_sommerfeld_coefficient_mJ_per_K2_per_mol_of_atoms": 1.25, "density_g_per_cm3": 9.62, "volume_Å3_per_atom": 15.63, "magnetic_order": "antiferromagnetic", "kind_of_order_is_decided_in_this_method": true, "net_moment_μB_per_formula_unit": 0.0, "formation_energy_with_spin_orbit_eV_per_atom": -0.283, "band_gap_with_spin_orbit_eV": 0.0, "states_at_fermi_level_with_spin_orbit_per_eV_per_atom": 0.53, "dimensions_of_bonding": 3, "is_polar": true, "nearest_neighbours_Å": {"Co–Co": 2.23, "Co–Zn": 2.51, "Zr–Co": 2.59, "Hf–Co": 2.62}, "neighbours": {"Hf": "6 Co (2 at 2.62 and 4 at 2.80 Å), 4 Zn at 2.99 Å and 5 Zr (1 at 3.10 and 4 at 3.34 Å)", "Zr": "6 Co (2 at 2.59 and 4 at 2.81 Å), 4 Zn (2 at 2.98 and 2 at 2.99 Å) and 5 Hf (1 at 3.10 and 4 at 3.34 Å)", "Co": "1 Co at 2.23 Å, 2 Zn at 2.51 Å, 3 Zr (1 at 2.59 and 2 at 2.81 Å) and 3 Hf (1 at 2.62 and 2 at 2.80 Å)", "Zn": "4 Co at 2.51 Å, 4 Zr (2 at 2.98 and 2 at 2.99 Å) and 4 Hf at 2.99 Å"}, "lowest_mixture_of_other_formulas": [{"formula": "HfCo", "space_group": "Pm-3m", "share_of_atoms": 0.4, "formation_energy_eV_per_atom": -0.412, "structure_is_from": "the Materials Project"}, {"formula": "ZrZn2", "space_group": "Fd-3m", "share_of_atoms": 0.3, "formation_energy_eV_per_atom": -0.374, "structure_is_from": "the Materials Project"}, {"formula": "Zr6Co23", "space_group": "Fm-3m", "share_of_atoms": 0.171, "formation_energy_eV_per_atom": -0.195, "structure_is_from": "the Materials Project"}, {"formula": "ZrCo", "space_group": "Pm-3m", "share_of_atoms": 0.129, "formation_energy_eV_per_atom": -0.318, "structure_is_from": "the Materials Project"}], "energy_above_that_mixture_meV_per_atom": 72}, "notes_on_the_results": {"notes": ["The formation energy is relative to hcp Hf, ω-Zr (lower in r²SCAN than its usual form), ferromagnetic fcc Co (lower in r²SCAN than its usual form) and hcp Zn."]}, "run_times": {"relaxation_and_ground_state": ["The learned potential PET-OMat, first guess at the structure, which DFT may not use (5 atoms): 7 s on 4 vCPUs (AMD EPYC).", "r²SCAN single point, 5 runs: from 10 s (5 atoms, 144 k-points, spin-polarised) to 47 s (5 atoms, 1,152 k-points, spin-polarised) on 4 vCPUs (AMD EPYC), summing to 2.0 min.", "r²SCAN single point, 6 runs (spin-polarised): from 15 s (10 atoms, 288 k-points, light settings) to 37 s (10 atoms, 576 k-points) on 16 vCPUs (AMD EPYC), summing to 2.2 min.", "r²SCAN relaxation, 2 runs (576 k-points, spin-polarised): 19 s (5 atoms, 6 steps) and 24 s (10 atoms, 5 steps) on 16 vCPUs (AMD EPYC).", "r²SCAN single point, 2 runs (spin-polarised, light settings): 2.1 min (10 atoms, 288 k-points) and 4.3 min (5 atoms, 576 k-points) on 4 vCPUs (AMD EPYC).", "r²SCAN single point (10 atoms, 288 k-points, spin-polarised, light settings): 46 s on 16 vCPUs (AMD EPYC).", "r²SCAN single point with band energies (10 atoms, 576 k-points, bands at 250 k-points, spin-polarised): 49 s on 16 vCPUs (AMD EPYC).", "r²SCAN single point with density of states (10 atoms, 120 k-points, 960-point k-mesh for the density of states, spin-polarised): 25 s on 16 vCPUs (AMD EPYC).", "r²SCAN+SOC single point with density of states (10 atoms, 120 k-points, 960-point k-mesh for the density of states): 45 s on 16 vCPUs (AMD EPYC).", "Together these used 2.1 vCPU-hours."]}}